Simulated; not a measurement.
{"material": "amorphous Ta₆₁Al₂₂Si₁₇ oxide", "family": "optical oxide films and glasses", "design": {"base": "Ta", "second": "Al", "second_percent": 22, "third": "Si", "third_percent": 17, "fourth": null, "fourth_percent": 0}, "nominal_atomic_percent": {"Al": 6.89, "O": 68.7, "Si": 5.32, "Ta": 19.09}, "method": "The learned potential PET-MAD-S 1.6 cooled 6 melts of about 100 atoms (starting temperature 4200 to 4400 K) at 92 to 97 K/ps, with its pressure corrected to DFT's, to 45% of their starting temperature, and then to 300 K in a few ps. r²SCAN+rVV10 then relaxed each glass's atoms and volume at 0 K. Springs kept the hot anions from pairing. So fast a quench leaves more disorder than a real glass has, and the composition may really crystallise or unmix. VASP then calculated the cells in r²SCAN+rVV10 at one k-point, without spin. A cell counts as relaxed if no force is over 0.15 eV/Å. A learned potential proposes how the ions follow a strain or a field, and directions in which it slides are pinned. That can leave one cell's modulus a fifth too high. The moduli are Voigt's averages, an upper bound. Neighbours are counted within 1.32 times the cation's usual distance to its three nearest anions, and their means are over the cations. The mean bond length averages each kind of bond's median. The formation energy is from the elements' crystals and molecules, whose runs had their own cutoff and k-meshes, with no correction. The electrons' responses are plain r²SCAN's. The spectrum is of independent electrons on a finer mesh, with the empty bands raised by HSE06's shift. Tauc's line is fitted where α is 30,000 to 200,000 per cm, and no gap is given where it ends well below the cells' lowest transitions. The index is at 633 nm, from ε∞ in a finite field, with that spectrum's dispersion.", "check_against_measurements": {"summary": "Against measurements on dense films and bulk glasses of oxides and oxynitrides, this method's mean error, and its root-mean-square error in a change, were: density 1% low and 5% (45 cases); Young's modulus 18% low and 21% (29 cases); index 1% high and 3% (34 cases); dielectric constant κ 3% low and 37% (76 cases); Tauc gap 13% low and 23% (31 cases, and 1 with no value). Over amorphous materials of all sorts, they were 1% high and 2% for 50 bond lengths, and 1% high and 13% for 53 coordination numbers. No formation energy or thermal conductivity was compared.", "properties": {"density": {"bar": "met", "least_change_taken_as_resolved": "12%"}, "Young's modulus": {"bar": "missed, with an error in a change of 21% (23% among films), against a bar of 11% and 64% for predicting no change", "least_change_taken_as_resolved": "26%"}, "refractive index": {"bar": "missed, with an error in a change of 4.1% among films, against a bar of 3.5% and 19% for predicting no change", "least_change_taken_as_resolved": "7%"}, "dielectric constant κ": {"bar": "missed, with an error in a change of 37% (45% among films), against a bar of 15% and 90% for predicting no change", "least_change_taken_as_resolved": "57%"}, "Tauc gap": {"bar": "missed, with an error in a change of 23%, against a bar of 9% and 39% for predicting no change", "least_change_taken_as_resolved": "26%"}, "mean bond length": {"bar": "missed, with an error in a change of 2.7% among films, against a bar of 2% and 22% for predicting no change", "least_change_taken_as_resolved": "4%"}, "mean coordination number": {"bar": "missed, with an error in a change of 13% (15% among films), against a bar of 10% and 69% for predicting no change", "least_change_taken_as_resolved": "17%"}}}, "density_g_per_cm3": {"mean": 5.952, "standard_error": 0.098, "cells": 6}, "youngs_modulus_gpa": {"mean": 88.752, "standard_error": 7.929, "cells": 5}, "refractive_index": {"mean": 1.906, "standard_error": 0.019, "cells": 4}, "static_dielectric_constant": {"mean": 11.74, "standard_error": 0.457, "cells": 4}, "tauc_gap_ev": {"mean": 4.814, "standard_error": 0.059, "cells": 4}, "mean_coordination": {"mean": 5.0, "standard_error": 0.063, "cells": 6}, "mean_bond_length_angstrom": {"mean": 1.874, "standard_error": 0.003, "cells": 6}, "formation_energy_ev_per_atom": {"mean": -3.023, "standard_error": 0.004, "cells": 6}, "reuss_lower_bound_on_youngs_modulus_gpa": 75.179, "neighbours": {"Al": {"O": {"number": 4.31, "median_distance_angstrom": 1.778}}, "O": {"Al": {"number": 0.439, "median_distance_angstrom": 1.778}, "Si": {"number": 0.311, "median_distance_angstrom": 1.626}, "Ta": {"number": 1.532, "median_distance_angstrom": 1.951}}, "Si": {"O": {"number": 4.0, "median_distance_angstrom": 1.626}}, "Ta": {"O": {"number": 5.535, "median_distance_angstrom": 1.951}}}, "spectrum": {"note": "Near and below the gap it includes the defect states that so fast a quench leaves.", "photon_energy_ev": [3.8, 4.3, 4.8, 5.3, 5.8, 6.3, 6.8, 7.3, 7.8], "epsilon_2": [0.0, 0.0, 0.044, 0.389, 1.47, 3.016, 3.842, 3.952, 3.71]}, "notes_on_the_results": {"remarks": ["Cell 1 gave no elastic constants. They came out unstable, which this method's noise can cause.", "HSE06's highest filled and lowest empty levels at Γ, which may be a defect's, lie 4.50, 4.86, 4.70, 4.51 eV apart in the cells. It puts the six levels on each side of the gap 1.10 eV further apart, on average, than r²SCAN does.", "Tauc's line is fitted to the cells' mean r²SCAN spectrum of independent electrons, raised by that much, where α is 30,000 to 200,000 cm⁻¹. α first reaches 10,000 cm⁻¹ at 4.95 eV and 100,000 cm⁻¹ at 5.55 eV.", "The cells' own indices are 1.922, 1.914, 1.850, 1.939, and those cells' mean density is 5.948 g/cm³."]}, "run_times": ["melt and quench on the learned potential PET-MAD-S 1.6 (with VASP's single points, to correct its pressure), 6 runs (99 to 102 atoms): 7,012 to 7,991 s each on 4 vCPUs (AMD EPYC).", "r²SCAN+rVV10 relaxation in VASP, 6 runs (99 to 102 atoms): 505 to 1,620 s each on 16 vCPUs (AMD EPYC, Intel Xeon).", "r²SCAN response to a field in VASP, 4 runs (99 to 102 atoms): 1,132 to 3,382 s each on 16 vCPUs (AMD EPYC, Intel Xeon).", "r²SCAN+rVV10 force constants in VASP, 4 runs (99 to 102 atoms): 621 to 1,437 s each on 16 vCPUs (AMD EPYC, Intel Xeon).", "r²SCAN+rVV10 elastic constants in VASP, with no result: 1,439 s on 16 vCPUs (AMD EPYC).", "HSE06 levels in VASP, 4 runs (99 to 102 atoms): 188 to 247 s each on 16 vCPUs (AMD EPYC, Intel Xeon).", "r²SCAN optical spectrum in VASP, 4 runs (99 to 102 atoms): 637 to 882 s each on 16 vCPUs (AMD EPYC, Intel Xeon).", "r²SCAN+rVV10 elastic constants in VASP, 5 runs (99 to 102 atoms): 823 to 2,898 s each on 16 vCPUs (AMD EPYC, Intel Xeon).", "r²SCAN response to a field in VASP (again, by damped steps, as the Born charges had missed their sum rule) (102 atoms): 1,519 s on 16 vCPUs (Intel Xeon)."]}